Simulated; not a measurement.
{"formula": "Ti2AgC", "space_group": "P6_3/mmc", "property": "a calculation that gave no result", "of": {"calculation": "magnetocrystalline anisotropy", "settings": {"functional": "r2SCAN", "self-consistent": false}}, "method": {"name": "magnetocrystalline anisotropy, for the crystal as relaxed in r²SCAN", "program": "dft"}, "caution": "The crystal's structure or ground state is in some doubt; see the notes after the results.", "structure": {"cell": {"a": 3.042, "c": 14.092}, "sites": [["Ti", "4f", "1/3", "2/3", 0.582], ["Ag", "2c", "1/3", "2/3", 0.25], ["C", "2a", 0, 0, 0]], "relaxed_in": "r²SCAN", "starting_structure": "a calculated one, made by putting other elements into a structure from the Materials Project or the Crystallography Open Database and relaxing it with the learned potential PET-OMat"}, "ground_state": {"method": "r²SCAN", "program": "dft", "energy_above_hull_meV_per_atom": 55, "magnetic_order": "ferromagnetic", "kind_of_order_is_decided_in_this_method": false}, "notes_on_the_results": {"notes": ["The anisotropy is not settled, since the spins' response to spin–orbit coupling could not be solved.", "The remaining notes are on the crystal's structure and ground state.", "The magnetic order is undecided, since a rougher run with opposed spins, which are slight within the atomic spheres, ended near or below parallel spins and wasn't followed up. DFT often gives a metal weak moments that the real one lacks, so this one's may not be real."]}, "run_times": {"this_calculation": ["r²SCAN single point with force-theorem magnetic anisotropy, stopped by an error (8 atoms, 432 k-points, spin-polarised): 20 s on 16 vCPUs (Intel Xeon)."]}}